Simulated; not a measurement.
{"formula": "CuRhGeS4", "space_group": "Imma", "property": "relaxed structure and formation energy", "method": {"name": "r²SCAN", "program": "dft", "known_error": "On compounds other than oxides and halides in our tests, it missed measured formation enthalpies by 0.06 eV per atom and volumes by 1.6% on average. Its competing phases and elements may have used any of our builds. Put on one zero, their energies agreed within 0.13 meV per atom in nine of ten, but about one magnetic run in fifty ended in another state."}, "notes": ["A learned potential took the relaxation's first steps, and DFT finished it. No distortion of lower symmetry was looked for, except any that an order of spins or orbitals brings, so the crystal may be unstable against one.", "The hull is built from a list of measured and predicted phases of these elements, in the same method. Most of those were relaxed by a learned potential and then loosely by DFT, which in a few left the potential's cell as it was.", "In our tests the cohesive energies of 22 transition metals missed by 0.4 eV per atom on average, and a compound carries its elements' errors in proportion.", "A label such as S1 counts that element's sites, in the structure's order.", "The formation energy is relative to fcc Cu, fcc Rh, diamond Ge and orthorhombic S₈.", "Our list of phases has no other structure of this formula, so none was compared.", "r²SCAN puts Cu's and Ag's filled d levels too high, so such a compound's gap is typically 0.6 to 1.1 eV too narrow, and can close."], "caution": "Some of these results are doubtful; see the notes after them.", "structure": {"cell": {"a": 6.99, "b": 7.059, "c": 9.795}, "sites": [["Cu", "4e", 0, 0.25, 0.6199], ["Rh", "4a", 0, 0, 0], ["Ge", "4c", 0.25, 0.25, 0.25], ["S", "8h", 0, 0.0109, 0.2413], ["S", "8i", 0.2271, 0.25, 0.0079]], "relaxed_in": "r²SCAN", "before_relaxation": {"source": "a calculated one from the Alexandria database", "space_group": "Imma", "cell": {"a": 7.046, "b": 7.127, "c": 9.879}, "sites": [["Cu", "4e", 0, 0.25, 0.6204], ["Rh", "4a", 0, 0, 0], ["Ge", "4c", 0.25, 0.25, 0.25], ["S", "8h", 0, 0.0107, 0.2407], ["S", "8i", 0.2258, 0.25, 0.0076]]}}, "values": {"formation_energy_eV_per_atom": -0.554, "energy_above_hull_meV_per_atom": 0, "cohesive_energy_eV_per_atom": 4.13, "band_gap_eV": 0.66, "gap_is_direct": false, "least_direct_gap_eV": 0.75, "density_g_per_cm3": 5.05, "volume_Å3_per_atom": 17.26, "magnetic_order": "none", "dimensions_of_bonding": 3, "is_polar": false, "nearest_neighbours_Å": {"Cu–S": 2.28, "Rh–S": 2.36, "Ge–S": 2.38}, "neighbours": {"Cu": "4 S (2 at 2.28 and 2 at 2.29 Å) [CuS₄ tetrahedron, angles 107 to 113°]", "Rh": "6 S (2 at 2.36 and 4 at 2.37 Å) [RhS₆ octahedron, angles 84 to 96°]", "Ge": "6 S (2 at 2.38 and 4 at 2.43 Å) [GeS₆ octahedron, angles 85 to 95°]", "S1": "1 Cu at 2.29 Å, 1 Rh at 2.36 Å and 2 Ge at 2.43 Å", "S2": "1 Cu at 2.28 Å, 2 Rh at 2.37 Å and 1 Ge at 2.38 Å"}, "shortest_distances_of_other_pairs_Å": {"Rh–Ge": 3.49, "Ge–Ge": 3.5, "Rh–Rh": 3.53}, "lowest_mixture_of_other_formulas": [{"formula": "CuRh2S4", "space_group": "Fd-3m", "share_of_atoms": 0.447, "formation_energy_eV_per_atom": -0.576, "structure_is_from": "the Materials Project"}, {"formula": "GeS2", "space_group": "P2_1/c", "share_of_atoms": 0.282, "formation_energy_eV_per_atom": -0.402, "structure_is_from": "the Materials Project"}, {"formula": "Cu3GeS4", "space_group": "I-42m", "share_of_atoms": 0.21, "formation_energy_eV_per_atom": -0.429, "structure_is_from": "Alexandria"}, {"formula": "Rh2Ge3S3", "space_group": "R-3", "share_of_atoms": 0.06, "formation_energy_eV_per_atom": -0.615, "structure_is_from": "the Materials Project"}], "energy_above_that_mixture_meV_per_atom": -56}, "notes_on_the_results": {"notes": ["With a gap as narrow as this crystal's, r²SCAN can put the wrong valley lowest, as it does in Ge.", "Through its 4 S, Cu shares corners with 6 Rh and 6 Ge. Through its 6 S, Rh shares edges with 2 Rh and 4 Ge, and corners with 6 Cu. Through its 6 S, Ge shares edges with 4 Rh and 2 Ge, and corners with 6 Cu.", "The relaxed crystal is itself among the listed phases, one from Alexandria.", "No moments survive from a start with parallel spins.", "The band gap is indirect, from a point near k = (0, 0, 0.27) to Γ. At their nearest, the two edges' k-points lie 0.17 Å⁻¹ apart. The least direct gap lies at a point near k = (0, 0, 0.08). Here k is in the reciprocal axes of the conventional cell."]}, "run_times": {"relaxation_and_ground_state": ["The learned potential PET-MAD, first guess at the structure, which DFT may not use (14 atoms): 12 s on 4 vCPUs (AMD EPYC).", "r²SCAN single point, 3 runs (14 atoms): from 10 s (48 k-points, spin-polarised) to 19 s (180 k-points) on 4 vCPUs (AMD EPYC), summing to 46 s.", "r²SCAN relaxation (14 atoms, 72 k-points, 5 steps): 7 s on 16 vCPUs (AMD EPYC).", "r²SCAN single point with band energies (14 atoms, 5×5×5 k-mesh, bands at 96 k-points): 10 s on 16 vCPUs (AMD EPYC).", "r²SCAN single point with band energies, 2 runs (14 atoms, 5×5×5 k-mesh): 14 s (bands at 15 k-points) and 18 s (bands at 12 k-points) on 4 vCPUs (AMD EPYC).", "Together these used 11 vCPU-minutes."]}}